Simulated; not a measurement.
{"material": "amorphous Al₅₇Si₂₅Sc₁₈ oxide", "family": "silicate, aluminate and oxynitride glasses", "design": {"Al": 57, "Mg": 0, "Sr": 0, "La": 0, "Y": 0, "Sc": 18, "Ta": 0, "Ti": 0, "nitrogen": 0}, "nominal_atomic_percent": {"Al": 21.71, "Si": 9.52, "Sc": 6.86, "O": 61.91}, "method": "A learned potential (a NEP fitted to r²SCAN) cooled 16 melts of about 399 atoms from 3486 K at 7 K/ps in LAMMPS. Anions were kept from pairing in the melts, and any percentage of N in the name is of the anions. The densities and neighbours are the potential's, at 300 K, over the 16 that stayed amorphous. The mean coordination counts the anions around a cation, which lie within 2.4 Å of Al, 2.75 Å of Sc and 2.1 Å of Si. The neighbours are counted in the same way. The rest are means over small cells, which the potential quenched faster. r²SCAN in the DFT code relaxed the atoms without spin, in a cell whose volume the potential had set, and HSE06 was run on the result. A gap lies between a cell's highest filled and lowest empty levels at Γ, so tail and defect states count. The formation energy is from the elements' crystals and O₂ and N₂ molecules, with no correction. The quench is many orders of magnitude faster than any real melt's, and the glass has no hydrogen or pores, so a deposited film may be denser or lighter. This composition may crystallise or unmix when it is really melted.", "check_against_measurements": {"summary": "This method's density was compared with 56 measurements on bulk silicate, aluminate and oxynitride glasses, of which 23 were new after the potential's last refit. It was 4% low on average and 11% low at worst, in the only glass with Ta, and a change between two glasses was off by 3.7% (root mean square). Only one glass had Ti, and every one with nitrogen also had Mg, Sr, Sc, Y or La. The number density is the same quantity over the known mean mass, so it has the same errors. No deposited film was compared, and nor was any gap, formation energy or coordination number.", "properties": {"density": {"bar": "met", "least_change_taken_as_resolved": "8%"}, "number density": {"bar": "met", "least_change_taken_as_resolved": "8%"}}}, "density_g_per_cm3": {"mean": 2.847, "standard_error": 0.01}, "atoms_per_nm3": {"mean": 79.667, "standard_error": 0.291}, "mean_coordination": {"mean": 4.509, "standard_error": 0.013}, "formation_energy_ev_per_atom": {"mean": -3.165, "standard_error": 0.005}, "r2scan_gap_ev": {"mean": 4.547, "standard_error": 0.051}, "hse06_gap_ev": {"mean": 5.788, "standard_error": 0.041}, "each_glass_density_g_per_cm3": [2.812, 2.767, 2.87, 2.851, 2.843, 2.838, 2.828, 2.849, 2.836, 2.878, 2.875, 2.925, 2.8, 2.798, 2.9, 2.881], "neighbours": {"Al": {"O": {"number": 4.32, "distance_angstrom": 1.809}}, "Sc": {"O": {"number": 5.806, "distance_angstrom": 2.172}}, "Si": {"O": {"number": 4.005, "distance_angstrom": 1.634}}}, "small_cells": {"asked": 6, "relaxed": 6, "with_hse06": 6, "whose_relaxation_ended_early": 0, "with_crystalline_order": 0}, "run_times": ["a learned potential's quench at 7 K/ps in LAMMPS, 4 melts to a run, 4 runs (399 atoms): 3,252 to 3,476 s each on 4 vCPUs (AMD EPYC).", "a learned potential's quench of 6 small cells in LAMMPS (79 atoms): 148 s on 4 vCPUs (AMD EPYC).", "r²SCAN relaxation, 6 runs (79 to 81 atoms): 15 to 41 s each on 16 vCPUs (AMD EPYC, Intel Xeon).", "r²SCAN single point, 6 runs (79 to 81 atoms): 5 to 11 s each on 16 vCPUs (AMD EPYC, Intel Xeon).", "HSE06 single point, 6 runs (79 to 81 atoms): 11 to 21 s each on 16 vCPUs (AMD EPYC, Intel Xeon)."]}